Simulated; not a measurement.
{"formula": "KHSe3", "space_group": "P-1", "property": "refractive index and optical absorption", "method": {"name": "r²SCAN+rVV10 by independent particles, moved to HSE06's gap, without excitons, local fields, phonons or spin–orbit coupling", "program": "dft", "known_error": "In our tests on 54 crystals with direct gaps over 1.2 eV, it missed the refractive index measured below the gap by 3% on average, while Abbe numbers were about a quarter too high, and absorption near the edge was often only half the measured."}, "notes": ["Local fields would lower the index and the absorption most for light polarised perpendicular to its layers. In our tests on four layered semiconductors, that index less the one within the layers was 0.2 to 0.6 too high, so a large birefringence may be half the real one, and a small one many times too small or of the wrong sign.", "The onsets share the error of HSE06's gap. In our tests on 150 semiconductors to which it gave 1 to 4 eV, HSE06 missed the measured gap by 0.3 eV on average, and was up to about 1 eV too narrow in ionic ones.", "Coordinates of k are in the reciprocal axes of the conventional cell.", "The remaining notes are on the crystal's structure and ground state.", "The gap in r²SCAN+rVV10 is typically 20 to 30% too narrow, by our tests."], "caution": "Some of these results are doubtful; see the notes after them.", "values": {"refractive_index_at_long_wavelengths": 2.47, "electronic_permittivity": 6.08, "refractive_index_at_589_nm": 2.92, "refractive_index_at_589_nm_by_polarisation": {"at 44° from b": 1.93, "at 46° from c": 2.67, "at 44° from c": 3.84}, "birefringence_at_long_wavelengths": 1.155, "birefringence_at_589_nm": 1.903, "abbe_number": null, "onset_of_direct_absorption_at_1_per_μm_eV": 2.04, "onset_above_band_gap_eV": 0.22, "onset_of_direct_absorption_at_10_per_μm_eV": 2.72, "direct_absorption_at_589_nm_per_μm": 1.1, "efficiency_of_an_ideal_solar_cell_0.5_μm_thick_by_direct_absorption_percent": 18.0}, "structure": {"cell": {"a": 6.426, "b": 6.313, "c": 6.686, "alpha": 89.27, "beta": 78.37, "gamma": 89.2}, "sites": [["K", "2i", 0.2089, 0.2053, -0.0148], ["H", "2i", 0.3069, 0.0327, 0.5287], ["Se", "2i", 0.1786, 0.8385, 0.5717], ["Se", "2i", 0.2846, 0.7037, 0.0915], ["Se", "2i", 0.4183, 0.6314, 0.7368]], "relaxed_in": "r²SCAN+rVV10", "starting_structure": "a calculated one from the Alexandria database"}, "ground_state": {"method": "r²SCAN+rVV10", "program": "dft", "energy_above_hull_meV_per_atom": 50, "magnetic_order": "none"}, "notes_on_the_results": {"notes": ["Every transition is moved up by 0.64 eV, which makes the least direct gap 1.99 eV, as in HSE06. The band gap in HSE06 is 1.82 eV, and without phonons nothing is absorbed between the two.", "The transition across r²SCAN+rVV10's least direct gap, at the zone-boundary point k = (0, 0.5, 0), is forbidden or nearly so: its Kane energy 2|p|²/m is under 0.01 eV. The first transition at that point whose mean Kane energy is 1 eV or more lies 1.07 eV higher.", "Some polarisation reaches 1 per μm at 2.00 eV, and at 2.45 eV all of them do, a spread of 0.45 eV. The first polarisation lies at 14° from c and the last at 44° from a, 77° apart. In between, the strongest absorption falls back to 1.8 per μm, at 2.10 eV.", "Up to 9 eV, the mean ε₂, smoothed by 0.1 eV, has peaks of 16 at 3.0 eV, 5.1 at 4.7 eV, 3.6 at 6.5 eV and 5.3 at 8.4 eV.", "Light of 589 nm lies above the direct gap, so the index there is the real part of a complex one, which we haven't tested and which can change fast with the wavelength. The mean index rises by 0.5691 from 656 to 486 nm, for an Abbe number of 3.4, which doesn't count, since the crystal absorbs at or near those wavelengths.", "Sunlight (AM1.5G) offers 19.0 mA/cm² above the band gap of 1.82 eV, of which a film 500 nm thick on a mirror, with no reflection at its front, absorbs 12.9 by direct transitions. With only the radiative loss of a perfect absorber with that gap, a film's efficiency would be 18.0%.", "The remaining notes are on the crystal's structure and ground state.", "Started from a learned potential's guess instead, DFT relaxes the crystal into another form, with space group P-1 and 26.65 Å³ per atom, which is 5 meV per atom lower."]}, "run_times": {"this_property": ["HSE06 single point with band energies (10 atoms, 64 k-points, bands at 3 k-points): 14 s on 32 vCPUs (AMD EPYC).", "r²SCAN+rVV10 single point with independent-particle optics (10 atoms, 72 k-points, 36-point k-mesh for the optics, 107 bands, k·p interpolation between the k-points): 40 s on 4 vCPUs (AMD EPYC).", "r²SCAN+rVV10 single point with independent-particle optics (10 atoms, 72 k-points, 1 k-point for the optics, 16 empty bands): 25 s on 4 vCPUs (AMD EPYC).", "Together these used 12 vCPU-minutes."]}}